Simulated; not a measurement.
{"formula": "UAl3", "space_group": "Pm-3m", "property": "relaxed structure and ground state", "method": {"name": "PBE+D3", "program": "dft", "in_general": "The crystal is relaxed with density functional theory in a plane-wave PAW code, using PBE+D3, with spin. That is PBE, a GGA functional, with the D3(BJ) correction for dispersion forces. DFT starts from a learned potential's guess (PET-MAD or PET-OMat) where that lies near the starting structure, and from the starting structure too where the guess goes far. A few collinear magnetic orders are tried wherever a moment survives, and the relaxation keeps the starting symmetry unless such an order lowers it. All this is at 0 K, for perfectly ordered crystals, without zero-point energy, spin–orbit coupling or a Hubbard U.", "caveats": ["The moments on uranium are the spins alone, without the orbital moment, which opposes the spin and is usually as large or larger. The real moments on uranium, and their order, may be quite different, and in many such metals they vanish.", "Spin–orbit coupling, which is left out, splits the 5f bands of uranium, and DFT can miss strong correlation in them, so the real states at the Fermi level may be quite different."]}, "notes": ["The moments on uranium are the spins alone, without the orbital moment, which opposes the spin and is usually as large or larger. The real moments on uranium, and their order, may be quite different, and in many such metals they vanish.", "Uranium has no stable isotope, so this crystal is radioactive."], "caution": "Some of these results are doubtful; see the notes after them.", "structure": {"cell": {"a": 4.22}, "sites": [["U", "1a", 0, 0, 0], ["Al", "3c", 0, 0.5, 0.5]], "relaxed_in": "PBE+D3", "starting_structure": "a calculated one from the Materials Project", "before_relaxation": {"space_group": "Pm-3m", "cell": {"a": 4.28}, "sites": [["U", "1a", 0, 0, 0], ["Al", "3c", 0, 0.5, 0.5]]}}, "values": {"volume_Å3_per_atom": 18.79, "density_g_per_cm3": 7.05, "formation_energy_eV_per_atom": -0.083, "band_gap_eV": 0.0, "magnetic_order": "antiferromagnetic", "net_spin_moment_μB_per_formula_unit": 0.0, "largest_atomic_spin_moment_μB": 1.98}, "notes_on_the_results": {"notes": ["Relaxed UAl₃: space group Pm-3m, 4 atoms in the primitive cell, 18.79 Å³ per atom, 7.05 g/cm³", "Neighbours: U has 12 Al at 2.98 Å [cuboctahedron]. Al has 4 U at 2.98 Å and 8 Al at 2.98 Å [cuboctahedron].", "Formation energy: −0.083 eV per atom, from α-U (space group Cmcm) and fcc Al (space group Fm-3m).", "Magnetism: antiferromagnetic, with no net moment. Spins are opposed in all of the U–U pairs at 4.22 Å and in none at 5.97 Å. The spins form alternating (111) layers, 2.4 Å apart. The moments within atomic spheres, whose radii are about 0.4 of each atom's shortest bond and so grow with it, are U ±1.98 μB.", "This is the lowest state found from five collinear starts. On the structure relaxed from parallel spins, rougher runs with fewer k-points give the states these energies in meV per U, by the share of U–U pairs that are opposed: this order (all at 4.21 Å), −73; 2/3 at 4.21 Å, −6.9; parallel, 0; 1/3 at 4.21 Å, +2.7. With each relaxed and with the full k-points, this state lies 68 meV per U below parallel spins. The list leaves out the state without moments, which lies at +111.", "The fillings of the 5f orbitals in these states weren't compared, so some of the difference between them may not be a coupling of the spins. A test from parallel spins can end in the filling that they have here, and so can't rule that out.", "Band gap (PBE+D3): none, so it is a metal. The density of states at the Fermi level, averaged over about 0.1 eV, is 1.62 per eV per atom. Spin–orbit coupling, which is left out, splits the 5f bands of uranium, and DFT can miss strong correlation in them, so the real states at the Fermi level may be quite different."]}, "run_times": {"this_calculation": ["PBE+D3 single point, 8 runs: from 1 s (4 atoms, 108 k-points, spin-polarised) to 17 s (8 atoms, 9×9×9 k-mesh, spin-polarised) on 4 vCPUs, summing to 53 s.", "PBE+D3 relaxation, 3 runs (spin-polarised): from 15 s (4 atoms, 500 k-points, 5 steps) to 28 s (4 atoms, 2,916 k-points, 2 steps) on 4 vCPUs (Intel Xeon), summing to 69 s.", "PBE+D3 single point with band energies (8 atoms, 9×9×9 k-mesh, bands at 68 k-points, spin-polarised): 23 s on 4 vCPUs (Intel Xeon).", "s-dftd3, D3 dispersion energies at several volumes (4 atoms): 2 s on 4 vCPUs (AMD EPYC).", "Together these used 9.8 vCPU-minutes."]}}